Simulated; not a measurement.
{"formula": "NbS", "space_group": "Pnma", "property": "optical response and colour of a metal", "method": {"name": "r²SCAN", "program": "dft", "known_error": "In our tests on 21 metals, its reflectance near 633 nm missed the measured one by 4 percentage points in the median, but by 19 to 28 in copper, TiN and AuAl₂, and in an earlier test by 38 in VN."}, "notes": ["The spectrum is that of independent particles, without local fields or spin–orbit coupling. The free electrons' damping isn't calculated, but taken as 0.1 eV. The transitions between bands are smeared by 0.1 eV, and their lifetimes, which would smooth peaks and dips, are left out.", "A reflectance is a flat surface's at normal incidence, and the colour is that of its mirror reflection in daylight. They and ε are means over polarisations. The film is free-standing and has that mean ε, and the sunlight is AM1.5G. The sphere is far smaller than the wavelength, and a value for a range is a mean over photon energy.", "The lowest plasmon is taken as the first energy at which ε₁ rises through zero with an ε₂ under 2, or under 5 if that zero is sharp. The strongest peak of energy loss can lie far higher. Over 8 eV ε₁ often grazes zero, so the plasmon can be many eV wide, and another zero could have counted. Its energy hasn't been tested against measurement."], "structure": {"cell": {"a": 6.449, "b": 3.33, "c": 5.975}, "sites": [["Nb", "4c", 0.0104, 0.25, 0.1973], ["S", "4c", 0.2188, 0.25, 0.5767]], "relaxed_in": "r²SCAN", "starting_structure": "a calculated one from the Alexandria database"}, "values": {"unscreened_plasma_energy_of_free_electrons_eV": 3.96, "least_unscreened_plasma_energy_over_polarisations_eV": 3.19, "polarisation_of_plasmon_and_onset": "along b", "lowest_plasmon_eV": 22.35, "interband_onset_eV": null, "reflectance_percent": {"450 nm": 53, "550 nm": 49, "633 nm": 52, "650 nm": 52}, "permittivity_at_633_nm": {"ε1": 4.4, "ε2": 22}, "interband_ε2": {"0.5 eV": 35, "0.75 eV": 41, "1 eV": 30, "1.25 eV": 20, "1.5 eV": 18, "2 eV": 21, "3 eV": 15, "5 eV": 7.5}, "colour_CIELAB": {"L*": 76, "a*": 2, "b*": -2, "C*": 3}, "sunlight_absorbed_by_an_opaque_piece_percent": 46, "daylight_through_a_10_nm_film_percent": 23, "width_of_hyperbolic_range_eV": 0.0, "absorption_of_a_small_sphere_in_water_um2_per_um3": {"400 to 700 nm": 13, "700 to 1350 nm": 5.7}, "mean_interband_ε2_from_800_to_2500_nm": 29}, "ground_state": {"method": "r²SCAN", "program": "dft", "energy_above_hull_meV_per_atom": 45, "magnetic_order": "none"}, "notes_on_the_results": {"notes": ["The free electrons' plasma energy is 3.96 eV (3.2 along a, 5.1 along b and 3.3 along c). The plasmon is given for light polarised along b, where the crystal conducts best. That polarisation's ε₁ first rises through zero at 1.42 eV, but with an ε₂ of 16 that is too damped to count as a plasmon. The lowest zero that is sharp, or has little loss, is the plasmon at 22.35 eV.", "Up to 8 eV, the mean ε₂ of the transitions between bands has a local peak of 22 at 1.8 eV. For light polarised along b, the ε₂ of the transitions between bands is already over 1 at 0.3 eV, the lowest energy that is looked at, so no onset is given. A clear window, in which it stays under 1 just above the plasmon, is looked for only where the plasmon lies under 5 eV.", "At 633 nm, depending on the polarisation, it reflects 49% along a, 52% along b and 54% along c, a contrast of 5 points.", "Between 0.5 and 5 eV, a small sphere of it in water absorbs with its most prominent peak at 4.72 eV, where its cross-section for each volume is 51 μm² per μm³ and ε is −0.29 + 6.5i for the polarisation that absorbs most. The sphere's plasmon needs ε₁ near −3.5 and a small ε₂.", "From 2.59 eV to 4.78 eV, ε₁ is negative for one polarisation and positive for another, and that is the widest of several such stretches. But to count as hyperbolic it has to be larger in size than ε₂ in both, and no such range is 0.05 eV wide. Within that stretch it comes nearest at 3.16 eV, where ε is 4.0 + 13i along a, −1.3 + 13i along b and −4.0 + 13i along c."]}, "run_times": {"this_property": ["r²SCAN single point with independent-particle optics (8 atoms, 450 k-points, 225-point k-mesh for the optics, 99 bands, k·p interpolation between the k-points): 46 s on 4 vCPUs (AMD EPYC)."]}}